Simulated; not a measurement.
{"formula": "PtP2S6", "space_group": "C2", "property": "Pockels effect", "method": {"name": "r²SCAN perturbation theory for χ⁽²⁾, the Raman tensors and the Born charges, and r²SCAN+rVV10 finite displacements for the vibrations at Γ, in a clamped cell at 0 K and at low optical frequency", "program": "The DFT code, with our own scripts for combining those by Veithen, Gonze and Ghosez's formula", "known_error": "In our tests on three crystals whose gaps in r²SCAN are under 1.5 eV, CdSe's r was 0.9 times the measured one, GaAs's 1.4 times, and CuCl's had the wrong sign."}, "notes": ["r is in Voigt's notation, with x along a, y along b and z normal to both. Symmetry gives the entries that aren't listed, and all change sign in the inverted crystal.", "Each largest value is over all polarisations of the light and directions of the field. The field's sense, which isn't given, is the one that makes r positive, and its parts' signs follow that.", "A field E changes the refractive index n by −n³rE/2.", "The electrons' and the ions' parts are given for the six largest entries only.", "The values leave out spin–orbit coupling.", "The remaining notes are on the crystal's structure and ground state.", "The gap in r²SCAN+rVV10 is typically 20 to 30% too narrow, by our tests."], "structure": {"cell": {"a": 5.784, "b": 10.016, "c": 6.705, "beta": 106.22}, "sites": [["Pt", "2a", 0, 0, 0], ["P", "4c", 0.0548, 0.6667, 0.1679], ["S", "4c", 0.2378, 0.8411, 0.2447], ["S", "4c", 0.2372, 0.1596, 0.2427], ["S", "4c", 0.2398, -0.0002, 0.7568]], "relaxed_in": "r²SCAN+rVV10", "starting_structure": "a calculated one from the Alexandria database"}, "values": {"largest_r_pm_per_V": 3.08, "largest_n3r_pm_per_V": 97.1, "largest_n3r_over_the_permittivity_along_the_field_pm_per_V": 8.58, "of_the_largest_r": {"light_polarised": "at θ = 87° from z and φ = 35° from x", "field": "at θ = 89° from z and φ = 21° from x", "electrons_part_pm_per_V": 2.91, "ions_part_pm_per_V": 0.17, "clamped_permittivity_along_the_field": 11.5, "vibrations_that_give_most": [{"frequency_cm-1": 584, "part_pm_per_V": -0.44, "kinetic_energy": "58% on P and 42% on S"}, {"frequency_cm-1": 297, "part_pm_per_V": 0.24, "kinetic_energy": "90% on S"}, {"frequency_cm-1": 192, "part_pm_per_V": 0.18, "kinetic_energy": "46% on Pt, 33% on S and 22% on P"}]}, "of_the_largest_n3r_over_the_permittivity": {"light_polarised": "at θ = 89° from z and φ = 37° from x", "field": "at θ = 63° from z and φ = 17° from x", "refractive_index": 3.161, "r_pm_per_V": 2.75, "electrons_part_pm_per_V": 2.6, "ions_part_pm_per_V": 0.15, "clamped_permittivity_along_the_field": 10.1, "vibrations_that_give_most": [{"frequency_cm-1": 584, "part_pm_per_V": -0.41, "kinetic_energy": "58% on P and 42% on S"}, {"frequency_cm-1": 297, "part_pm_per_V": 0.24, "kinetic_energy": "90% on S"}]}, "r_pm_per_V": {"r61": -3.04, "r12": -2.97, "r22": 2.63, "r32": -0.6, "r43": -0.35, "r41": -0.22, "r52": -0.07, "r63": -0.02}, "electrons_parts_pm_per_V": {"r61": -2.86, "r12": -2.89, "r22": 2.54, "r32": -0.71, "r43": -0.37, "r41": -0.1}, "ions_parts_pm_per_V": {"r61": -0.17, "r12": -0.08, "r22": 0.09, "r32": 0.11, "r43": 0.01, "r41": -0.12}, "refractive_indices_for_light_polarised": {"at θ = 1° from z and φ = 0° from x": 2.285, "at θ = 89° from z and φ = 180° from x": 3.158, "along b": 3.173}}, "ground_state": {"method": "r²SCAN+rVV10", "program": "dft", "energy_above_hull_meV_per_atom": 8, "magnetic_order": "none"}, "notes_on_the_results": {"notes": ["The electrons' response keeps r²SCAN's own gap, which is about 1.4 eV on its k-mesh, though a mesh can miss the band edges. The cell is clamped, as above its acoustic resonances, so the part that a piezoelectric strain adds is left out.", "The product n³r is largest for about the same light and field as r."]}, "run_times": {"this_property": ["r²SCAN DFPT Raman tensors and χ⁽²⁾ with their ground state (9 atoms, 4×4×4 k-mesh, 180-point k-mesh for the density and further k-points of its own for the field's response): 1.9 min on 16 vCPUs (AMD EPYC).", "r²SCAN+rVV10 finite-difference Γ-point phonons with their ground state (9 atoms, 108 k-points): 83 s on 16 vCPUs (AMD EPYC).", "r²SCAN DFPT permittivity and Born charges with their ground state (9 atoms, 108 k-points, further k-points of its own for the field's response): 27 s on 16 vCPUs (AMD EPYC).", "Together these used 59 vCPU-minutes."]}}